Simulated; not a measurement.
{"formula": "K2Po5", "space_group": "C2/m", "property": "electric field gradients and quadrupole couplings", "method": {"name": "r²SCAN+rVV10", "program": "dft", "known_error": "In our tests on 74 crystals, 83 quadrupole couplings of various elements lay typically 10% from the measured ones, and within 25% four times in five, though small ones can be far off."}, "notes": ["The gradients are for atoms at rest. Vzz is the tensor's principal value of largest size. A coupling is the size of eQVzz/h, for the isotope's tabulated quadrupole moment Q (Stone, IAEA, INDC(NDS)-0833, 2021). A site's number counts its element's sites in the structure's order.", "Spin–orbit coupling is left out, which can move the gradients at and beside Po. In our tests it moved some heavy elements' by next to nothing, and Bi's in Bi₂Se₃ by over half.", "We haven't compared a gradient at Po1 and Po2 with measurement, so the known error doesn't cover it.", "The remaining notes are on the crystal's structure and ground state.", "Nearly all the compounds of Po from which the hull is built are copies of like elements' compounds, so a missing competing phase is likelier than usual."], "caution": "Some of these results are doubtful; see the notes after them.", "values": {"sites": {"K": {"Vzz_1e21_V_per_m2": -0.65, "asymmetry": 0.35, "Vzz_axis": "along a", "isotope": "39K", "quadrupole_coupling_size_MHz": 0.953, "highest_NQR_line_MHz": 0.486}, "Po1": {"Vzz_1e21_V_per_m2": -193, "asymmetry": 0.01}, "Po2": {"Vzz_1e21_V_per_m2": 116, "asymmetry": 0.96}}}, "structure": {"cell": {"a": 11.324, "b": 9.051, "c": 6.13, "beta": 117.08}, "sites": [["K", "4i", 0.3038, 0, 0.6352], ["Po", "2a", 0, 0, 0], ["Po", "8j", 0.0986, 0.2594, 0.7732]], "relaxed_in": "r²SCAN+rVV10", "starting_structure": "a guess, made by putting other elements into another crystal's structure, with its cell estimated from like compounds, by learned potentials and a fit to DFT's volumes"}, "ground_state": {"method": "r²SCAN+rVV10", "program": "dft", "energy_above_hull_meV_per_atom": 15, "magnetic_order": "none"}, "notes_on_the_results": {"notes": ["At Po1 and Po2, a coarser mesh of k-points may change the gradient by up to a quarter, or by 0.04 × 10²¹ V/m² where it is small.", "Where the asymmetry is near 1, Vzz's sign and axis say little."]}, "run_times": {"this_property": ["r²SCAN+rVV10 single point with electric field gradients, 2 runs (7 atoms): 27 s (792 k-points) and 47 s (1,440 k-points) on 16 vCPUs (Intel Xeon)."]}}